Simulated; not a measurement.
{"title": "Selective deposition: the packing of a layer of HBpin [pinacolborane] on amorphous Si₃N₄ with 4.3 NH₂ and 4.3 NH per nm²", "series": [{"series": "Selective deposition: a layer of HBpin [pinacolborane] on each surface", "what_changes": "the surface"}, {"series": "Selective deposition: a layer of each inhibitor on amorphous Si₃N₄ with 4.3 NH₂ and 4.3 NH per nm²", "what_changes": "the inhibitor"}], "layer": "a layer of BC₆H₁₂O₂ from HBpin, held by B–N bonds, in place of some of the face's H", "equation": "HBpin + H* → BC₆H₁₂O₂* + H₂", "notation": "A star marks what is bound to the surface.", "method": {"slab": "The slab was cut from a glass that learned NEP potentials quenched from the melt, and that r²SCAN+rVV10 relaxed to zero stress. Its lower part is held, and the cut bonds there are capped with H. The learned PET-MAD-S 1.6 annealed both the glass and the slab's top, and r²SCAN+rVV10 then chose among several forms. For this record DFT relaxed all but the 39 held atoms of the slab's 105 (Si₃₁N₄₆H₂₈), in a periodic cell of 10.73 by 10.87 Å at 87° (1.16 nm²) that is 27.5 Å high.", "dft": "Plane-wave PAW DFT, with a cutoff of 540 eV (around which the plane waves fade out), the Γ point alone, Gaussian smearing of 0.01 eV and a dipole correction. Each gas is one molecule in a box, at the same cutoff. Structures were converged on r²SCAN+rVV10's own forces, nearly always to 0.04 eV/Å, and to 0.1 unless a doubt says otherwise, by our optimiser, in which a learned potential only chooses the next point. Each energy is then a single point with a search for lower electronic states, magnetic ones included. The values in HSE06-D3(BJ), optB88-vdW, rev-vdW-DF2 and ωB97M-V are such single points on r²SCAN+rVV10's structures, and not those methods' own minima or saddles.", "form": "Its form is the product of a first reaction on the clean face: exchange of its H with the face's N–H.", "search": "Molecules were added one at a time, from 261 starts in all, which the potential PET-MAD (PET-MAD-S 1.6, learned from r²SCAN without spin), with D3(BJ) added, relaxed and ranked. In that search each took the lowest site that was left, and the earlier ones kept theirs, though DFT may have preferred other sites at each coverage. The best were also annealed from 450 K with a second learned potential. At each listed coverage DFT took a few steps from the best few of each search, and relaxed the lowest. A lower packing may exist."}, "known_errors": ["This method's transition states missed our check against measurements: r²SCAN+rVV10 put 18 of 19, mostly of small molecules on silicon and metals, lower against the gas than experiments do, and was off by 0.38 eV on average (76% of their mean size, or 3.7 decades in a rate at 250 °C), and rev-vdW-DF2 by 0.30 eV (59%). A second check judged r²SCAN+rVV10's mean errors by pass marks that we fixed beforehand. Its measurements are mostly of small molecules, and its desorptions mostly of weakly bound ones, near 200 K. The 55 free-energy barriers to desorption from metals were 22% off, mostly too high, which passes, but is no better than guessing one value for all (rev-vdW-DF2 was 30% off, mostly too low, and misses). Without Au and Ag r²SCAN+rVV10's error is 32%, which would miss. The 31 on bare oxides and graphite were 18% off, which passes (rev-vdW-DF2 was 29% off, and misses). The 20 prefactors of desorption were 1.5 decades off, mostly too high, which only just passes, but is no better than guessing one value for all. The 16 free-energy barriers to a first reaction on metals were 26% off, mostly too low, which misses (rev-vdW-DF2 was 26% off, mostly too low, and misses). The 14 free-energy barriers to a layer's decomposition on metals were 51% off, mostly too high, which misses, and is no better than guessing one value for all (rev-vdW-DF2 was 50% off, and misses). The worst was four times too high, in a perfect layer that left its fragments no free site, and 3 more layers gave no value. The 10 chances that a precursor reacts at a collision were 4.2 decades off, too high in 8, which misses, and is no better than guessing one value for all (rev-vdW-DF2 was 4.0 decades off, too high in 8, and misses). About half of those references are our estimates from the dose that saturates a face, whereas the calculation is for its best site. The 12 chances that H₂ or CH₄ reacts at a collision with a metal were 1.6 decades off, too high in 12, which passes (rev-vdW-DF2 was 1.0 decades off, too high in 10, and passes). The 43 full layers' densities were 27% off, which misses. On metals the outcome was right for 42 of 43 molecules that react on heating, and 18 of 27 that leave whole, which misses. Another 5 of its slowest cases hadn't ended. No rate was checked for a precursor of Mo, Ru or Hf, on a native oxide, or for any precursor on a layer.", "Of 30 random early layers that were searched again, twice as hard and from another seed, 28 (nine on conductors) were compared in r²SCAN+rVV10, as the other two had since been given another form. The full layer's count changed in 10 (36%), by one molecule in seven and by two in three, so its density is rough. At the same coverage the mean energy of adding moved by 0.05 eV on average (4% of its mean size), either way. The first molecule's moved by over 0.1 eV in five, and by 0.69 eV (32%) at most.", "This is one patch of 1.2 nm² of one glass, whose sites differ from each other and from other patches'. Its top has tetrahedra that share an edge, which may be unusually reactive.", "Every molecule takes one form, that of the first on the clean face, and counts only if it lies about as close to the face as that. Later reactions, such as further bonds to the face or cross-links, are left out, as are the barriers to adding each molecule. The cell holds a whole number of molecules, so the density comes in steps of 0.86 per nm². A real layer has disorder and gaps that so small a cell can't show.", "Energies are electronic ones, extrapolated to no smearing, with no zero-point, thermal or entropy terms and no spin–orbit coupling. They hold for this slab and coverage, and the slab's size wasn't varied for this case.", "These are calculated steps on ideal slabs, and no forecast of whether or where a film grows, even where the methods agree. A rule that we built on such steps called 22 of 50 published cases of selective deposition rightly (44%), where always saying “no selectivity” gets 25.", "The Si₃N₄ slab isn't in its lowest form. The values here count from the slab as it was prepared, unless they say otherwise."], "coverages": {"about": "An energy of adding is the equation's, for each molecule that was added since the row before, and is negative where that is favourable. Heights are those of each molecule's top atom above the clean face's four highest heavy atoms. The hidden share and the widest opening (a circle's diameter) are of the molecules' van der Waals spheres, seen from straight above. The spacing is the mean distance to the nearest molecule's foot. Charges are Bader's, for each molecule's largest fragment. All but the energies are r²SCAN+rVV10's.", "in_order": [{"molecules": 0, "per_nm2": 0.0, "protons_on_the_face": {"N–H": 15}, "dipole_e_Å": 0.48, "levels_from_the_vacuum_eV": {"highest_filled": -4.53, "lowest_empty": -0.76}}, {"molecules": 1, "per_nm2": 0.9, "energy_of_adding_eV": {"r²SCAN+rVV10": -1.25, "rev-vdW-DF2": -1.21, "optB88-vdW": -1.36, "HSE06-D3(BJ)": -1.27, "ωB97M-V": -1.27}, "bonds_to_the_face": {"B–N": {"for_each_molecule": 1.0, "mean_Å": 1.4}}, "heights_Å": [5.3], "spacing_Å": 10.7, "hidden_share": 0.33, "widest_opening_Å": 8.0, "charge_e": 0.74, "protons_on_the_face": {"N–H": 14}, "dipole_e_Å": 0.59, "levels_from_the_vacuum_eV": {"highest_filled": -4.36, "lowest_empty": -0.6}}, {"molecules": 2, "per_nm2": 1.7, "is": "the full layer", "bonds_to_the_face": {"B–N": {"for_each_molecule": 1.0, "mean_Å": 1.41}}, "hydrogen_bonds": {"the face's N–H to its O": {"for_each_molecule": 0.5, "mean_Å": 2.26}}, "heights_Å": [5.2, 5.7], "spacing_Å": 4.7, "hidden_share": 0.62, "widest_opening_Å": 3.8, "charge_e": 0.75, "protons_on_the_face": {"N–H": 13}, "dipole_e_Å": 0.66, "levels_from_the_vacuum_eV": {"highest_filled": -4.24, "lowest_empty": -0.55}}, {"molecules": 3, "per_nm2": 2.6, "is": "one more than the full layer", "bonds_to_the_face": {"B–N": {"for_each_molecule": 1.0, "mean_Å": 1.41}}, "hydrogen_bonds": {"the face's N–H to its O": {"for_each_molecule": 0.3, "mean_Å": 2.04}}, "heights_Å": [4.6, 5.2, 5.5], "spacing_Å": 3.8, "hidden_share": 0.84, "widest_opening_Å": 3.3, "charge_e": 0.74, "protons_on_the_face": {"N–H": 12}, "dipole_e_Å": 0.57, "levels_from_the_vacuum_eV": {"highest_filled": -4.36, "lowest_empty": -0.46}}]}, "full_layer": {"criterion": "By our own criterion the layer is full once further molecules would each gain over 0.5 eV less than the first, on average. That is the least limit that we use.", "molecules": 2, "per_nm2": 1.7, "count_by_each_method_among_the_listed_coverages": {"r²SCAN+rVV10": 2, "rev-vdW-DF2": 2, "optB88-vdW": 3, "HSE06-D3(BJ)": 2, "ωB97M-V": 3}}, "values": [{"quantity": "the energy of adding the first molecule", "eV": {"r²SCAN+rVV10": -1.25, "rev-vdW-DF2": -1.21, "optB88-vdW": -1.36, "HSE06-D3(BJ)": -1.27, "ωB97M-V": -1.27}, "agreement": "The slab's 5 methods with dispersion agree on the sign, and span 0.15 eV, or 12% of r²SCAN+rVV10's value."}, {"quantity": "the mean energy of adding a molecule, up to the full layer", "eV": {"r²SCAN+rVV10": -1.25, "rev-vdW-DF2": -1.19, "optB88-vdW": -1.38, "HSE06-D3(BJ)": -1.25, "ωB97M-V": -1.28}, "agreement": "The slab's 5 methods with dispersion agree on the sign, and span 0.19 eV, or 15% of r²SCAN+rVV10's value."}], "structure": {"about": "The full layer as r²SCAN+rVV10 relaxed it, in Å, without the hydrogens on carbon. The vacuum lies along +z.", "cell_in_the_plane": [[10.73, 0.0], [0.59, 10.85]], "molecules": ["B 0.49 8.48 15.17; O 1.33 8.48 16.27; C 0.50 8.40 17.45; C 1.25 7.63 18.52; C 0.22 9.82 17.90; C -0.78 7.68 16.90; C -2.07 8.06 17.60; C -0.64 6.17 16.83; O -0.82 8.16 15.53", "B 1.72 2.01 15.91; O 1.42 1.80 17.24; C 2.51 2.38 18.00; C 2.09 3.80 18.37; C 2.72 1.55 19.25; C 3.69 2.35 16.98; C 4.38 0.99 16.92; C 4.70 3.46 17.16; O 2.99 2.52 15.72"], "atoms_of_the_face_that_they_are_bonded_to": "N 0.85 8.76 13.85; N 0.81 1.73 14.86"}, "run_times": ["search for a layer's packing with the learned potential PET-MAD and D3(BJ), 4 runs (126 to 189 atoms): 466 to 672 s each on 32 vCPUs (AMD EPYC).", "r²SCAN+rVV10 relaxation, with the learned potential PET-MAD choosing the steps, 4 runs (105 to 145 atoms): 14 to 386 s each on 16 vCPUs (AMD EPYC, Intel Xeon).", "r²SCAN+rVV10 single point, with a search for lower electronic states, 8 runs (105 to 185 atoms): 32 to 163 s each on 16 vCPUs (AMD EPYC, Intel Xeon).", "anneals by molecular dynamics, and relaxations with a learned potential, and not DFT, 4 runs (125 to 185 atoms): 117 to 163 s each on one shared H100.", "r²SCAN+rVV10 start of a relaxation, with the learned potential PET-MAD choosing the steps, 20 runs (125 to 185 atoms): 32 to 207 s each on 16 vCPUs (AMD EPYC, Intel Xeon).", "r²SCAN+rVV10 relaxation of a molecule in the DFT code, with the learned potential PET-MAD choosing the steps, 2 runs (2 to 22 atoms): 31 to 45 s each on 8 vCPUs (AMD EPYC, Intel Xeon).", "r²SCAN+rVV10 single point of a molecule in the DFT code, with a search for lower electronic states, 2 runs (2 to 22 atoms): 42 to 52 s each on 8 vCPUs (AMD EPYC, Intel Xeon).", "search for a layer's weakest molecule with the learned potential PET-MAD and D3(BJ), 2 runs (147 to 168 atoms): 39 to 107 s each on 16 vCPUs (Intel Xeon).", "rev-vdW-DF2 single point, with a search for lower electronic states, 5 runs (105 to 165 atoms): 25 to 79 s each on 16 vCPUs (AMD EPYC).", "optB88-vdW single point, with a search for lower electronic states, 5 runs (105 to 165 atoms): 30 to 246 s each on 16 vCPUs (AMD EPYC, Intel Xeon).", "HSE06-D3(BJ) single point, with a search for lower electronic states (105 atoms): 18 s on one H200.", "ωB97M-V single point, with a search for lower electronic states (105 atoms): 28 s on one H200.", "HSE06-D3(BJ) single point, with a search for lower electronic states, 4 runs (125 to 165 atoms): 149 to 364 s each on 16 vCPUs (AMD EPYC, Intel Xeon).", "ωB97M-V single point, with a search for lower electronic states, 4 runs (125 to 165 atoms): 361 to 518 s each on 16 vCPUs (AMD EPYC).", "rev-vdW-DF2 single point of a molecule in the DFT code, with a search for lower electronic states, 2 runs (2 to 22 atoms): 9 to 40 s each on 8 vCPUs (AMD EPYC, Intel Xeon).", "optB88-vdW single point of a molecule in the DFT code, with a search for lower electronic states, 2 runs (2 to 22 atoms): 38 to 40 s each on 8 vCPUs (Intel Xeon).", "HSE06-D3(BJ) single point of a molecule in the DFT code, with a search for lower electronic states (22 atoms): 16 s on one H100.", "ωB97M-V single point of a molecule in the DFT code, with a search for lower electronic states (22 atoms): 22 s on one H200.", "HSE06-D3(BJ) single point of a molecule in the DFT code, with a search for lower electronic states (2 atoms): 41 s on 8 vCPUs (Intel Xeon).", "ωB97M-V single point of a molecule in the DFT code, with a search for lower electronic states (2 atoms): 96 s on 8 vCPUs (Intel Xeon)."]}